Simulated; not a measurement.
{"formula": "Re2P", "space_group": "Pnma", "property": "relaxed structure and ground state", "method": {"name": "PBE0", "program": "dft", "in_general": "The crystal is relaxed with density functional theory in a plane-wave PAW code, using PBE0, a hybrid functional with a quarter of exact exchange, with spin. DFT starts from a learned potential's guess (PET-MAD or PET-OMat) where that lies near the starting structure, and from the starting structure too where the guess goes far. A few collinear magnetic orders are tried wherever a moment survives, and the relaxation keeps the starting symmetry unless such an order lowers it. All this is at 0 K, for perfectly ordered crystals, without zero-point energy, spin–orbit coupling, a Hubbard U or long-range dispersion forces. Here r²SCAN relaxes each crystal first and searches its magnetic orders. PBE0 then relaxes it again on a coarser k-mesh, and its energy is corrected to the usual mesh by the change that r²SCAN shows between the two. In HSE06, where we tested it, that leaves an error of about 2 meV per atom in an insulator, and up to 20 in a metal. Where both functionals give a crystal no moments and a gap of over 0.15 eV, and r²SCAN shows that the coarser mesh displaces its structure, that is corrected in the same way."}, "notes": ["PBE0 began from r²SCAN's result, and ran on a coarser k-mesh. Its energy is corrected to the usual mesh by the change that r²SCAN shows between the two, which in a metal leaves it uncertain by 5 to 20 meV per atom."], "structure": {"cell": {"a": 5.503, "b": 2.928, "c": 10.018}, "sites": [["Re", "4c", 0.1477, 0.25, 0.2132], ["Re", "4c", 0.1747, 0.25, 0.9354], ["P", "4c", 0.0988, 0.25, 0.6009]], "relaxed_in": "PBE0", "starting_structure": "a measured one from the Crystallography Open Database", "before_relaxation": {"space_group": "Pnma", "cell": {"a": 5.54, "b": 2.939, "c": 10.04}, "sites": [["Re", "4c", 0.148, 0.25, 0.215], ["Re", "4c", 0.1705, 0.25, 0.9345], ["P", "4c", 0.105, 0.25, 0.61]]}}, "values": {"volume_Å3_per_atom": 13.45, "density_g_per_cm3": 16.6, "formation_energy_eV_per_atom": -0.416, "band_gap_eV": 0.0, "magnetic_order": "none"}, "measured": ["Measured at an unlisted temperature: a = 5.540 Å, b = 2.939 Å and c = 10.040 Å (Wyckoff, Crystal Structures, volume 1, 1963; COD 9009204). The relaxed volume is 1.3% smaller. In the measured cell, the relaxed fractional coordinates put every atom within 0.10 Å of its measured place."], "notes_on_the_results": {"notes": ["Relaxed Re₂P: space group Pnma, 12 atoms in the primitive cell, 13.45 Å³ per atom, 16.60 g/cm³", "Neighbours: Re1 has 4 P (2 at 2.31 and 2 at 2.73 Å, the nearest two 78° apart) and 9 Re at 2.74 to 2.93 Å. Re2 has 3 P (1 at 2.36 and 2 at 2.54 Å) and 9 Re at 2.74 to 2.93 Å [1 more P at 3.19 Å]. P has 7 Re at 2.31 to 2.73 Å and 2 P at 2.72 Å.", "Formation energy: −0.416 eV per atom, from hcp Re (space group P6_3/mmc) and black P (space group Cmce; measured enthalpies usually start from red P or else from white P, which lies higher).", "Magnetism: no moments. No lower state with moments came from a search in r²SCAN, or from a start with high spins in PBE0.", "r²SCAN had relaxed the crystal to 13.64 Å³ per atom.", "Band gap (PBE0): none, so it is a metal."]}, "run_times": {"this_calculation": ["r²SCAN single point, 7 runs (12 atoms): from 6 s (72 k-points) to 19 s (210 k-points, spin-polarised, light settings) on 4 vCPUs (AMD EPYC), summing to 97 s.", "r²SCAN relaxation (12 atoms, 240 k-points, 7 steps): 9 s on 16 vCPUs (AMD EPYC).", "PBE0 single point, 3 runs (12 atoms, 72 k-points): from 59 s to 3.3 min (spin-polarised) on 16 vCPUs (AMD EPYC), summing to 6.9 min.", "PBE0 relaxation (12 atoms, 72 k-points, 7 steps): 8.2 min on 16 vCPUs (AMD EPYC).", "Together these used 4.2 vCPU-hours."]}}